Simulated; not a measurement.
{"series": "Hf0.5Zr0.5O2 with 2n La on cation sites and n anion vacancies, in a cell of 32 formula units, as a (111) film at +2% strain", "what_changes": "the number n", "about": "These values are gathered from the members' own records, and the series may have further members that aren't given here. A pair of members is compared in the methods that have both. The methods disagree on it if two put it in opposite orders, each by more than any stated margin, and it's otherwise too close to tell if one is within that margin. Signs are counted likewise. A percentage is null where the mean size is within the margin. Agreement between methods doesn't show that they're right.", "quantities": [{"quantity": "the monoclinic (P2₁/c) phase's energy over that of the polar phase in the film's named orientation, in meV per formula unit"}, {"quantity": "the tetragonal (P4₂/nmc) phase's energy over that of the polar phase in the film's named orientation, in meV per formula unit"}, {"quantity": "the best-oriented polar phase's energy over that of the polar phase in the film's named orientation, in meV per formula unit"}, {"quantity": "the polar phase's gap, in eV", "methods_and_checks": ["DFT, from structures that the learned potential PET-MAD proposed. Each semilocal functional has its own relaxations, and any other method is a single point on those of r²SCAN+rVV10. A film is a bulk cell, strained from its own composition's stress-free polar phase. The gap counts a defect's level. The nearest checks against measurements follow. The HSE06 gap, against a film of Hf0.5Zr0.5O2: 6% too high on 1 value (mark 10%). This met our marks."], "agreement": {"margin": 0.03, "all methods": {"on_each_pair's_order": {"agree": 3, "disagree": 0}}}}, {"quantity": "the barrier to uniform reversal by the tetragonal structure, in meV per formula unit"}, {"quantity": "the barrier to uniform reversal across the cation planes, in meV per formula unit"}, {"quantity": "the barrier on the lowest free path found, in meV per formula unit"}, {"quantity": "the polarisation that reverses by the tetragonal structure, in μC/cm²", "methods_and_checks": ["DFT, from structures that the learned potential PET-MAD proposed. Each semilocal functional has its own relaxations, and any other method is a single point on those of r²SCAN+rVV10. A film is a bulk cell, strained from its own composition's stress-free polar phase. The nearest checks against measurements follow, for r²SCAN+rVV10. The polarisation by the tetragonal route, against spontaneous ones inferred from Y-doped HfO2 films: 12% off on 3 values (mark 20%). This met our marks. That polarisation, against √3 times the remanent one of (111) HfO2 films with Ce, Y or Zr: 2.1 times as large on 5 values (mark 20%); the changes are 46% off; 2 of 2 go the right way. This missed our marks. A remanent value counts only the part of a film that is polar and switches."], "agreement": {"margin": 0.3, "all methods": {"on_each_pair's_order": {"agree": 1, "disagree": 0}}}}, {"quantity": "the polarisation that reverses across the cation planes, in μC/cm²", "methods_and_checks": ["DFT, from structures that the learned potential PET-MAD proposed. Each semilocal functional has its own relaxations, and any other method is a single point on those of r²SCAN+rVV10. A film is a bulk cell, strained from its own composition's stress-free polar phase. The nearest checks against measurements follow, for r²SCAN+rVV10. The polarisation by the tetragonal route, against spontaneous ones inferred from Y-doped HfO2 films: 12% off on 3 values (mark 20%). This met our marks. That polarisation, against √3 times the remanent one of (111) HfO2 films with Ce, Y or Zr: 2.1 times as large on 5 values (mark 20%); the changes are 46% off; 2 of 2 go the right way. This missed our marks. A remanent value counts only the part of a film that is polar and switches."]}]}